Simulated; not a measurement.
{"material": "amorphous SiO₂/largely crystalline HfO₂ with an oxide layer of Rb, at 10.9×10¹⁴ cations/cm²", "family": "thinner and thicker dipole layers between amorphous silica and largely crystalline hafnia", "design": {"dopant": "Rb", "codopant": null, "share": 50, "cations": 12}, "added_cations_1e14_per_cm2": {"Rb": 10.88}, "method": "Learned potentials made this structure. NEP89 quenched the two films, and PET-MAD relaxed them, and then, with every mass set to 25 u, melted the middle of the stack at 5000 K, held it at 3200 K for 4.5 ps, cooled it to 1400 K in 9 ps and then to 100 K, and relaxed it. r²SCAN at 500 eV (PAW, Γ point, dipole correction) then relaxed it for up to 12 steps, towards 0.12 eV/Å. Atoms tagged 0 stayed where the potentials put them, and those tagged 2 moved as one body. The undoped stacks' and crystalline oxides' values were calculated beforehand in the DFT code, with the same PAW files. A threshold shift is the vacuum step of a blank, which is the same stack with a layer of HfO₂, less this stack's. The blank's layer has as many cations as this one. What HSE06 adds to the blank is taken from a blank with eight. No cell was tested for whether bonds still join the silica to the hafnia.", "check_against_measurements": "At this dose the method failed its check. With La, Al and Y, mean shifts from the blank were 0.37 V off, where predicting no shift gives 0.29, though the three came out in the measured order. From the stack with no layer, which wasn't the check's zero, they were 0.20 V off. The measured values were interpolated or scaled from other doses, and the other elements and quantities are unchecked at this one. No measured shift was compared for Rb.", "limits": "There is no silicon channel, gate metal or fixed charge, and the layer was put at the interface by hand. The potentials have no explicit long-range electrostatics. PET-MAD's energies favour large dipoles more than r²SCAN's do, so it probably exaggerates differences between layers. The slab's free faces can set its gap. The melt's height is fixed by an assumed volume for each oxide, which the added thickness mostly repeats.", "note": "This is one small glass. Its step scatters from glass to glass by 0.6 to 1.2 V, depending on the layer, so only the mean of many is a prediction. A state's shares are as the DFT code divides it among the atoms, and another division would give other shares.", "zero_of_the_shifts": "The blank only adds HfO₂ to HfO₂, which should shift nothing, yet its vacuum step lies 0.41 ± 0.05 V from that of the stack with no layer, for an unknown cause. So the zero of these shifts is unsure by about that much, and those from the blank were mostly more negative than the measured ones.", "threshold_shift_of_all_cells_V": {"mean": -2.973, "standard_error": 0.124, "cells": 98, "mean_from_the_stack_with_no_layer": -2.576}, "r2SCAN": {"vacuum_step_hafnia_less_silica_eV": 0.335, "slab_gap_eV": 3.399, "highest_filled_state_shares": {"O": 0.92, "Si": 0.0, "Hf": 0.05, "Rb": 0.03}, "lowest_empty_state_shares": {"O": 0.54, "Si": 0.12, "Hf": 0.02, "Rb": 0.32}, "threshold_shift_V": -1.692, "largest_force_left_eV_per_angstrom": 0.427, "dopants": {"Rb": {"effective_coordination_number": 4.6, "oxygen_bond_angstrom": 2.851, "share_of_its_oxygens_on_Si": 0.53, "share_of_its_oxygens_on_Hf": 0.47}}, "Si_O_Si_bridges": 45, "oxygens_on_one_Si": 6, "O_O_bonds": 0}, "structure_from_the_learned_potentials": {"cell_angstrom": [10.5, 10.5, 31.0], "elements": "O Si O Si O O O Si Si Si Si O O O O O O O Si O O O O O O O O Si Si O O O Si Si Si Si O O O O O Si O Si Si O O Si O O O Si Si Si O O Si O O O O O O O O O O Si Si O O Si O O O O Hf O Hf O Hf O O O O O O O Hf O O O O Hf O Hf Hf Hf Hf Hf O O O O O O O O Hf Hf O O O O O O O O Hf Hf O O Hf O Hf O O Hf O Hf O Hf O O Hf O Hf O Hf Hf O Hf O O Rb Rb O O Rb Rb Rb Rb O Rb O O Rb Rb Rb Rb O Rb", "tags": "111000110111011110001100110111010010110011110001111000000001000001000001122112111111121221121221221122221211112111222112122222222112112122121122111111111111111111", "positions_angstrom": [[8.848, 5.338, 12.455], [3.998, 2.739, 12.026], [6.2, 2.872, 9.376], [8.991, 2.382, 6.486], [5.299, 9.043, 7.385], [9.316, 6.219, 5.4], [2.258, 8.189, 10.682], [8.981, 2.152, 11.769], [4.609, 7.704, 7.968], [2.334, 5.052, 11.49], [8.417, 4.291, 13.763], [1.662, 0.153, 10.482], [9.418, 9.768, 7.747], [10.01, 3.292, 11.198], [7.071, 5.322, 9.942], [3.427, 6.222, 11.622], [4.522, 5.037, 9.511], [3.86, 3.095, 8.273], [1.38, 1.75, 6.845], [6.755, 5.609, 5.392], [2.838, 3.862, 12.463], [4.585, 7.713, 9.583], [10.026, 8.776, 5.399], [5.055, 3.831, 6.133], [9.732, 4.039, 14.627], [8.138, 1.532, 10.481], [8.08, 2.36, 7.84], [3.788, 7.741, 11.021], [9.948, 4.91, 11.357], [8.692, 9.218, 13.68], [10.437, 7.407, 7.597], [8.013, 2.898, 12.849], [5.292, 5.45, 6.066], [2.692, 6.386, 6.417], [2.713, 1.008, 9.586], [8.342, 5.941, 9.026], [5.3, 3.723, 11.584], [9.645, 5.622, 9.927], [0.071, 2.704, 6.758], [8.96, 0.892, 5.781], [2.057, 4.473, 9.99], [1.06, 9.223, 10.91], [0.851, 5.518, 11.946], [10.016, 10.094, 13.462], [9.948, 10.167, 6.249], [8.339, 5.241, 7.585], [8.464, 3.611, 5.567], [7.301, 1.732, 9.088], [9.716, 0.922, 12.481], [0.59, 9.207, 12.459], [4.232, 1.77, 13.235], [4.161, 2.634, 6.751], [5.199, 0.071, 7.9], [8.218, 5.172, 5.966], [0.951, 0.298, 6.246], [2.693, 2.35, 6.079], [10.4, 7.28, 5.967], [2.547, 5.174, 7.51], [3.906, 0.121, 8.878], [10.285, 8.739, 10.007], [8.208, 7.57, 8.866], [5.4, 6.366, 7.433], [3.919, 6.022, 5.382], [6.625, 0.3, 8.607], [1.715, 1.569, 8.408], [3.418, 2.018, 10.654], [4.995, 1.237, 6.774], [9.597, 8.398, 8.597], [3.162, 4.442, 8.838], [3.12, 7.67, 7.311], [1.366, 6.71, 5.565], [5.811, 4.256, 10.112], [8.256, 6.212, 21.698], [1.855, 9.723, 25.613], [1.856, 6.225, 25.618], [10.416, 1.45, 19.633], [4.166, 4.54, 21.481], [1.854, 2.722, 25.614], [6.487, 9.704, 20.021], [0.279, 6.185, 21.936], [4.08, 0.868, 21.495], [2.913, 6.344, 21.671], [2.748, 4.4, 20.059], [5.327, 1.0, 19.932], [1.914, 2.596, 17.744], [4.26, 4.475, 23.604], [7.879, 8.177, 20.173], [9.51, 4.481, 23.603], [3.006, 7.974, 25.189], [5.479, 6.145, 21.947], [3.003, 9.612, 21.266], [9.514, 7.973, 23.604], [10.264, 9.739, 21.866], [3.003, 0.973, 25.186], [6.781, 0.976, 23.8], [1.551, 6.167, 20.158], [0.42, 9.723, 24.084], [5.671, 6.225, 24.088], [4.028, 8.004, 21.58], [9.526, 7.859, 21.367], [9.507, 0.98, 23.601], [1.535, 4.475, 23.799], [9.547, 9.727, 25.552], [9.545, 2.728, 25.554], [0.201, 4.611, 19.762], [9.548, 6.225, 25.56], [7.001, 2.493, 18.161], [0.196, 7.617, 19.785], [1.373, 2.852, 19.567], [9.364, 4.471, 21.391], [6.785, 4.476, 23.798], [2.638, 1.794, 20.663], [0.223, 2.821, 21.948], [7.967, 4.574, 19.844], [4.257, 0.974, 23.604], [7.108, 6.224, 25.617], [4.298, 9.726, 25.562], [4.342, 7.761, 16.109], [6.76, 2.706, 20.031], [8.252, 0.975, 25.186], [5.31, 7.889, 20.096], [4.298, 6.222, 25.557], [8.257, 7.974, 25.188], [1.54, 7.974, 23.798], [3.003, 4.472, 25.188], [7.104, 2.727, 25.615], [6.788, 7.973, 23.8], [5.667, 2.726, 24.088], [7.106, 9.724, 25.614], [9.533, 1.15, 21.386], [7.901, 0.56, 20.319], [5.668, 9.724, 24.089], [8.194, 2.76, 21.55], [5.545, 9.69, 21.944], [0.418, 2.725, 24.085], [5.155, 2.73, 21.956], [8.255, 4.475, 25.187], [1.532, 0.974, 23.797], [4.747, 7.7, 17.996], [0.42, 6.226, 24.088], [6.26, 6.428, 18.172], [6.775, 6.198, 20.244], [4.262, 7.98, 23.607], [4.294, 2.724, 25.556], [6.369, 0.282, 12.616], [9.387, 1.341, 17.098], [5.866, 9.414, 18.101], [0.347, 10.472, 14.763], [8.363, 4.673, 17.191], [4.788, 1.178, 17.231], [3.115, 9.65, 14.18], [1.464, 2.541, 14.737], [2.965, 7.119, 18.93], [7.586, 8.181, 16.23], [4.636, 8.483, 12.121], [7.238, 5.024, 14.517], [1.528, 9.79, 19.018], [4.834, 5.926, 14.069], [4.099, 4.45, 17.667], [0.101, 6.871, 14.257], [5.489, 4.437, 20.007], [7.384, 7.658, 11.758]]}, "structure_after_r2SCAN": {"cell_angstrom": [10.5, 10.5, 31.0], "elements": "O Si O Si O O O Si Si Si Si O O O O O O O Si O O O O O O O O Si Si O O O Si Si Si Si O O O O O Si O Si Si O O Si O O O Si Si Si O O Si O O O O O O O O O O Si Si O O Si O O O O Hf O Hf O Hf O O O O O O O Hf O O O O Hf O Hf Hf Hf Hf Hf O O O O O O O O Hf Hf O O O O O O O O Hf Hf O O Hf O Hf O O Hf O Hf O Hf O O Hf O Hf O Hf Hf O Hf O O Rb Rb O O Rb Rb Rb Rb O Rb O O Rb Rb Rb Rb O Rb", "tags": "111000110111011110001100110111010010110011110001111000000001000001000001122112111111121221121221221122221211112111222112122222222112112122121122111111111111111111", "positions_angstrom": [[8.815, 5.478, 12.278], [3.942, 2.734, 12.006], [6.184, 2.862, 9.356], [8.991, 2.382, 6.486], [5.299, 9.043, 7.385], [9.316, 6.219, 5.4], [2.183, 8.142, 10.722], [8.942, 2.245, 11.774], [4.609, 7.704, 7.968], [2.326, 5.095, 11.476], [8.309, 4.525, 13.585], [1.654, 0.113, 10.463], [9.418, 9.768, 7.747], [10.014, 3.351, 11.203], [7.077, 5.295, 9.918], [3.468, 6.224, 11.625], [4.532, 5.035, 9.482], [3.86, 3.095, 8.273], [1.38, 1.75, 6.845], [6.755, 5.609, 5.392], [2.775, 3.85, 12.399], [4.532, 7.707, 9.574], [10.026, 8.776, 5.399], [5.055, 3.831, 6.133], [9.555, 4.321, 14.542], [8.16, 1.565, 10.463], [8.08, 2.36, 7.84], [3.738, 7.758, 11.024], [9.977, 4.98, 11.304], [8.406, 9.296, 13.441], [10.437, 7.407, 7.597], [7.94, 3.061, 12.757], [5.292, 5.45, 6.066], [2.692, 6.386, 6.417], [2.696, 0.983, 9.586], [8.342, 5.941, 9.026], [5.25, 3.701, 11.552], [9.701, 5.615, 9.829], [0.071, 2.704, 6.758], [8.96, 0.892, 5.781], [2.052, 4.509, 9.973], [1.006, 9.21, 10.925], [0.859, 5.59, 11.927], [9.796, 10.073, 13.416], [9.948, 10.167, 6.249], [8.339, 5.241, 7.585], [8.464, 3.611, 5.567], [7.302, 1.735, 9.091], [9.665, 1.041, 12.549], [0.444, 9.259, 12.426], [4.176, 1.795, 13.23], [4.161, 2.634, 6.751], [5.199, 0.071, 7.9], [8.218, 5.172, 5.966], [0.951, 0.298, 6.246], [2.693, 2.35, 6.079], [10.4, 7.28, 5.967], [2.547, 5.174, 7.51], [3.906, 0.121, 8.878], [10.268, 8.746, 9.986], [8.208, 7.57, 8.866], [5.4, 6.366, 7.433], [3.919, 6.022, 5.382], [6.625, 0.3, 8.607], [1.715, 1.569, 8.408], [3.388, 2.008, 10.632], [4.995, 1.237, 6.774], [9.597, 8.398, 8.597], [3.162, 4.442, 8.838], [3.12, 7.67, 7.311], [1.366, 6.71, 5.565], [5.804, 4.243, 10.106], [7.316, 6.083, 21.08], [0.954, 9.571, 24.971], [0.956, 6.074, 24.976], [9.692, 1.173, 19.099], [3.184, 4.312, 20.831], [0.953, 2.571, 24.972], [5.533, 9.558, 19.386], [-0.646, 6.054, 21.266], [3.221, 0.797, 20.904], [1.981, 6.266, 20.985], [1.83, 4.418, 19.305], [4.418, 0.885, 19.297], [1.28, 2.286, 17.465], [3.36, 4.324, 22.962], [6.909, 8.022, 19.538], [8.609, 4.329, 22.961], [2.105, 7.822, 24.547], [4.511, 5.974, 21.297], [2.126, 9.601, 20.512], [8.613, 7.821, 22.962], [9.353, 9.557, 21.25], [2.102, 0.822, 24.544], [5.88, 0.824, 23.158], [0.618, 6.068, 19.499], [-0.481, 9.572, 23.442], [4.77, 6.073, 23.446], [3.07, 7.921, 20.958], [8.591, 7.716, 20.721], [8.606, 0.828, 22.959], [0.634, 4.324, 23.157], [8.646, 9.576, 24.91], [8.644, 2.576, 24.912], [-0.728, 4.421, 19.13], [8.647, 6.073, 24.918], [6.17, 2.338, 17.566], [-0.78, 7.496, 19.092], [0.533, 2.717, 19.188], [8.436, 4.326, 20.788], [5.884, 4.325, 23.156], [1.972, 2.259, 20.562], [-0.697, 2.678, 21.284], [7.002, 4.441, 19.285], [3.356, 0.823, 22.962], [6.207, 6.073, 24.975], [3.397, 9.574, 24.92], [3.349, 7.407, 15.47], [5.848, 2.598, 19.451], [7.351, 0.824, 24.544], [4.326, 7.744, 19.447], [3.397, 6.071, 24.915], [7.356, 7.822, 24.546], [0.639, 7.823, 23.156], [2.102, 4.321, 24.546], [6.203, 2.575, 24.973], [5.887, 7.822, 23.158], [4.766, 2.574, 23.446], [6.205, 9.572, 24.972], [8.634, 0.949, 20.77], [7.039, 0.335, 19.637], [4.767, 9.572, 23.447], [7.314, 2.571, 20.885], [4.644, 9.553, 21.297], [-0.483, 2.574, 23.443], [4.457, 2.592, 21.331], [7.354, 4.324, 24.545], [0.631, 0.823, 23.155], [3.822, 7.534, 17.355], [-0.481, 6.074, 23.446], [5.322, 6.265, 17.539], [5.815, 6.069, 19.67], [3.362, 7.829, 22.965], [3.393, 2.573, 24.914], [6.307, 0.328, 12.515], [8.19, 0.7, 16.905], [4.886, 9.28, 17.443], [0.045, 10.257, 14.8], [7.876, 4.468, 16.876], [3.946, 1.157, 16.646], [2.867, 9.681, 13.978], [0.867, 2.375, 14.76], [1.984, 7.026, 18.179], [6.833, 7.816, 15.659], [4.551, 8.63, 12.036], [7.066, 5.298, 14.181], [0.695, 9.62, 18.072], [4.547, 5.242, 14.201], [3.154, 4.328, 17.118], [0.379, 6.973, 14.668], [4.517, 4.262, 19.367], [7.13, 7.57, 11.809]]}, "run_times": ["melt and quench of 2 cells with the learned potential PET-MAD, 64 runs (162 atoms): 3,650 to 7,437 s each on 4 vCPUs (AMD EPYC).", "r²SCAN relaxation, 106 runs (162 atoms): 187 to 972 s each on 16 vCPUs (AMD EPYC, Intel Xeon).", "HSE06 single point, 4 runs (162 atoms): 448 to 1,031 s each on 16 vCPUs (AMD EPYC, Intel Xeon).", "r²SCAN relaxation (162 atoms): 435 s on 16 vCPUs (AMD EPYC)."]}